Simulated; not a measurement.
{"formula": "BaSiAs2", "space_group": "I-42d", "property": "infrared spectrum", "method": {"name": "r²SCAN+rVV10, from the harmonic vibrations at Γ and the Born charges, with the response to a field in r²SCAN", "program": "dft", "known_error": "In our tests of r²SCAN on 200 measured infrared and Raman lines of 41 crystals, half of the frequencies were within 1.6% and nine in ten within 7%, soft ones worst, but no intensity was compared with a measurement."}, "notes": ["By symmetry, the optical modes are A1 + 3B1, seen in Raman spectra alone; 3B2 + 6E, seen in both Raman and infrared spectra; and 2A2, seen in neither.", "Only a few kinds of bond are examined in naming a mode's motion, so it may also stretch others.", "The lines are at their harmonic, transverse frequencies. Stability away from Γ wasn't calculated. Intensities are areas, averaged over directions and for a mole of the formula as it's written. A relative one has the largest as 100, and is null where symmetry forbids the line. Brackets give the direction of the field that is absorbed. Only the main shares of the kinetic energy are given."], "caution": "Some of these results are doubtful; see the notes after them.", "values": {"infrared_active_lines": 9, "strongest_line_cm-1": 387, "its_intensity_km_per_mol": 463, "total_intensity_km_per_mol": 1336, "highest_polar_longitudinal_frequency_cm-1": 408, "lines": [{"frequency_cm-1": 69, "symmetry": "E (⊥ c)", "relative_intensity": 0, "raman_active": true, "kinetic_energy": "As 60%, Ba 39%"}, {"frequency_cm-1": 70, "symmetry": "B1", "relative_intensity": null, "raman_active": true, "kinetic_energy": "Ba 99%"}, {"frequency_cm-1": 82, "symmetry": "B2 (∥ c)", "relative_intensity": 13, "raman_active": true, "kinetic_energy": "Ba 55%, As 37%"}, {"frequency_cm-1": 91, "symmetry": "A2", "relative_intensity": null, "raman_active": false, "kinetic_energy": "As 100%"}, {"frequency_cm-1": 95, "symmetry": "E (⊥ c)", "relative_intensity": 4, "raman_active": true, "kinetic_energy": "Ba 51%, As 38%"}, {"frequency_cm-1": 111, "symmetry": "E (⊥ c)", "relative_intensity": 30, "raman_active": true, "kinetic_energy": "Ba 55%, As 43%"}, {"frequency_cm-1": 139, "symmetry": "B2 (∥ c)", "relative_intensity": 10, "raman_active": true, "kinetic_energy": "As 81%, Si 18%"}, {"frequency_cm-1": 162, "symmetry": "E (⊥ c)", "relative_intensity": 28, "raman_active": true, "kinetic_energy": "As 74%"}, {"frequency_cm-1": 171, "symmetry": "A1", "relative_intensity": null, "raman_active": true, "kinetic_energy": "As 100%"}, {"frequency_cm-1": 196, "symmetry": "B1", "relative_intensity": null, "raman_active": true, "kinetic_energy": "As 90%"}, {"frequency_cm-1": 224, "symmetry": "A2", "relative_intensity": null, "raman_active": false, "kinetic_energy": "As 100%"}, {"frequency_cm-1": 313, "symmetry": "B2 (∥ c)", "relative_intensity": 18, "raman_active": true, "kinetic_energy": "Si 65%, As 35%", "motion": "stretches Si–As"}, {"frequency_cm-1": 330, "symmetry": "B1", "relative_intensity": null, "raman_active": true, "kinetic_energy": "Si 91%", "motion": "stretches Si–As"}, {"frequency_cm-1": 374, "symmetry": "E (⊥ c)", "relative_intensity": 86, "raman_active": true, "kinetic_energy": "Si 77%, As 23%", "motion": "stretches Si–As"}, {"frequency_cm-1": 387, "symmetry": "E (⊥ c)", "relative_intensity": 100, "raman_active": true, "kinetic_energy": "Si 86%", "motion": "stretches Si–As"}]}, "structure": {"cell": {"a": 7.331, "c": 7.954}, "sites": [["Ba", "4a", 0, 0, 0], ["Si", "4b", 0, 0, 0.5], ["As", "8d", 0.3483, 0.25, 0.125]], "relaxed_in": "r²SCAN+rVV10", "starting_structure": "a calculated one from the Alexandria database"}, "ground_state": {"method": "r²SCAN+rVV10", "program": "dft", "energy_above_hull_meV_per_atom": 23, "magnetic_order": "none"}, "notes_on_the_results": {"notes": ["The second strongest line, at 374 cm⁻¹, is 86% as strong as the strongest, so a small error could make them change places.", "The Born charges, as means over directions and each element's atoms, are 2.61 for Ba, 2.35 for Si and −2.48 for As. A line's dipole needn't follow from the mean Born charges, since their principal values run from 1.35 to 2.84 for Si and from −2.92 to −1.78 for As.", "The remaining notes are on the crystal's structure and ground state.", "The crystal lies 23 meV per atom above another structure of this formula, one from Alexandria in space group C2/c.", "At its size, the gap in r²SCAN+rVV10 is typically 20 to 40% too narrow, by our tests, and can be under half the real one."]}, "run_times": {"this_property": ["r²SCAN+rVV10 finite-difference Γ-point phonons with their ground state (8 atoms, 192 k-points): 94 s on 16 vCPUs (Intel Xeon).", "r²SCAN DFPT permittivity and Born charges with their ground state (8 atoms, 192 k-points, further k-points of its own for the field's response): 82 s on 16 vCPUs (Intel Xeon).", "Together these used 47 vCPU-minutes."]}}